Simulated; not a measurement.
{"material": "monolayer MoSSe (Se side down) on TiSe₂", "family": "contacts to monolayer semiconductors", "design": {"channel": "Se-down-MoSSe", "contact": "TiSe2", "face": null}, "system": "monolayer MoSSe (Se side down) on TiSe₂", "channel": "MoSSe (Se side down)", "contact": "TiSe₂", "contact_structure": "1T", "contact_face": "(0001)", "method": "One unstrained sheet on a slab of the contact, relaxed in r²SCAN+rVV10 by our DFT code, with 0.1 eV of Gaussian smearing, from a structure that the learned potential PET-MAD had chosen and relaxed. The free sheet's HSE06 band edges, with spin–orbit shifts from r²SCAN in VASP, are placed by the electrostatic potential at the sheet's innermost atoms. The values are the cells' weighted mean.", "check_against_measurements": {"summary": "Against published spectra of 18 monolayers on clean conductors (such as those of Bruix et al.), hole barriers were 0.20 eV off (root mean square, and 0.64 at worst), and the change from one channel to another 0.13 eV off, while three monolayer transistors' electron barriers (Xing et al. and Liu et al.) were 0.16 to 0.63 eV under the calculated ones. The change from one contact to another is much less sure: in those spectra it was 0.23 eV off, no better than predicting no change (0.20), and in devices, mostly of thicker flakes that were calculated as one sheet, it was 0.34 eV off against 0.42, a gain that rests on one laboratory's series, with only 5 of 14 large calculated changes measured at half their size or more. One more measured contact gave no result, as its relaxation didn't settle. A later comparison, with one spectrum each of MoSSe, WSSe, PtTe₂, phosphorene, arsenene and PbI₂ (such as that of Sakano et al.), was worse: their hole barriers were 0.38 eV off (0.73 for phosphorene), and a change of channel 0.41 eV, against 0.73 for predicting none. Beyond those, only the dichalcogenides of Mo and W, PtSe₂, InSe and GaSe were compared. The other properties, the metallic compounds and most of the other contacts weren't.", "properties": {"electron barrier": {"bar": "missed, with an error of 0.23 eV in a change of contact in spectra, against 0.20 for predicting no change, though it met the bar in devices and, over all the spectra, for a change of channel", "least_change_taken_as_resolved": "0.45 eV"}, "hole barrier": {"bar": "missed, with an error of 0.23 eV in a change of contact in spectra, against 0.20 for predicting no change, though it met the bar in devices and, over all the spectra, for a change of channel", "least_change_taken_as_resolved": "0.45 eV"}}, "failed": {"a barrier's change between two contacts, against spectra": "an error in a change of 0.23 eV, against a bar of 0.40 and 0.20 for predicting no change, though it beat that against devices"}}, "limits": "This is an ideal, clean and static contact to an undoped sheet, unlike a metal that is evaporated straight onto one. The free sheet's edges are moved rigidly, which leaves out the contact's screening of the gap and the mixing of their states. Barriers read from transistors can be far lower. Only pure Fe, Co and Ni have spin, and no charge density wave is looked for, though a contact's free top layer can relax into one. The sheet can shift one thin slab's work function by up to about 0.3 eV.", "notes": ["its edges are moved with the potential at its middle, so once carriers enter a band that lies on one side, the barriers can be off by about 0.3 eV"], "definitions": "The electron barrier is the sheet's conduction edge less the Fermi level, and the hole barrier the Fermi level less its valence edge. The spacing is between the two facing planes of atoms. The work of separation parts the two without letting either relax.", "free_sheet": {"structure": "Janus 2H", "lattice_A": [3.237, 3.237], "ionisation_energy_eV": 5.588, "electron_affinity_eV": 3.641}, "values": {"electron_barrier_eV": 1.682, "hole_barrier_eV": 0.266, "work_function_of_slab_underside_eV": 5.519, "vacuum_level_change_on_adding_sheet_eV": 0.545, "rigid_work_of_separation_J_per_m2": 0.285, "spacing_between_outer_planes_A": 3.461}, "cells": [{"contact_thickness": "2 layers", "contact_strains": [0.0131, 0.0131], "area_A2": 145.16, "weight": 0.272, "values": {"electron_barrier_eV": 1.694, "hole_barrier_eV": 0.253, "work_function_of_slab_underside_eV": 5.562, "vacuum_level_change_on_adding_sheet_eV": 0.513, "rigid_work_of_separation_J_per_m2": 0.282, "spacing_between_outer_planes_A": 3.459}, "largest_force_eV_per_A": 0.008, "structure_from_learned_potential": {"cell_A": [[12.947, 0.0, 0.0], [-6.473, 11.212, 0.0], [0.0, 0.0, 29.846]], "symbols": ["Mo", "S", "Se", "Mo", "S", "Se", "Mo", "S", "Se", "Mo", "S", "Se", "Mo", "S", "Se", "Mo", "S", "Se", "Mo", "S", "Se", "Mo", "S", "Se", "Mo", "S", "Se", "Mo", "S", "Se", "Mo", "S", "Se", "Mo", "S", "Se", "Mo", "S", "Se", "Mo", "S", "Se", "Mo", "S", "Se", "Mo", "S", "Se", "Se", "Se", "Se", "Se", "Se", "Se", "Se", "Se", "Se", "Se", "Se", "Se", "Se", "Ti", "Ti", "Ti", "Ti", "Ti", "Ti", "Ti", "Ti", "Ti", "Ti", "Ti", "Ti", "Ti", "Se", "Se", "Se", "Se", "Se", "Se", "Se", "Se", "Se", "Se", "Se", "Se", "Se", "Se", "Se", "Se", "Se", "Se", "Se", "Se", "Se", "Se", "Se", "Se", "Se", "Se", "Ti", "Ti", "Ti", "Ti", "Ti", "Ti", "Ti", "Ti", "Ti", "Ti", "Ti", "Ti", "Ti", "Se", "Se", "Se", "Se", "Se", "Se", "Se", "Se", "Se", "Se", "Se", "Se", "Se"], "positions_A": [[6.501, 3.025, 21.29], [6.499, 4.889, 22.823], [6.494, 4.896, 19.61], [4.875, 5.823, 21.301], [4.879, 7.687, 22.842], [4.871, 7.7, 19.635], [3.259, 8.632, 21.321], [3.262, 10.505, 22.846], [3.272, 10.5, 19.642], [1.649, 11.44, 21.31], [1.646, 13.313, 22.828], [1.66, 13.303, 19.616], [9.745, 3.026, 21.299], [9.739, 4.896, 22.822], [9.741, 4.89, 19.605], [8.118, 5.822, 21.294], [8.123, 7.687, 22.829], [8.109, 7.69, 19.614], [6.499, 8.622, 21.313], [6.51, 10.495, 22.839], [6.498, 10.486, 19.631], [4.889, 11.432, 21.318], [4.889, 13.31, 22.833], [4.893, 13.291, 19.621], [12.98, 3.024, 21.295], [12.969, 4.894, 22.822], [12.976, 4.896, 19.608], [11.355, 5.829, 21.291], [11.35, 7.695, 22.823], [11.357, 7.702, 19.607], [9.734, 8.626, 21.293], [9.741, 10.496, 22.821], [9.738, 10.493, 19.608], [8.122, 11.428, 21.298], [8.124, 13.302, 22.821], [8.12, 13.292, 19.607], [16.21, 3.024, 21.286], [16.202, 4.887, 22.824], [16.202, 4.901, 19.61], [14.587, 5.831, 21.298], [14.579, 7.696, 22.836], [14.592, 7.711, 19.626], [12.969, 8.638, 21.302], [12.967, 10.507, 22.829], [12.987, 10.509, 19.617], [11.356, 11.437, 21.29], [11.353, 13.305, 22.817], [11.36, 13.305, 19.601], [-0.006, 0.023, 16.082], [3.482, 0.878, 16.096], [0.996, 3.463, 16.098], [-1.492, 6.046, 16.104], [-3.98, 8.645, 16.097], [6.963, 1.727, 16.093], [4.49, 4.321, 16.095], [2.002, 6.901, 16.087], [-0.498, 9.489, 16.093], [10.444, 2.599, 16.092], [7.968, 5.189, 16.1], [5.487, 7.779, 16.08], [2.984, 10.355, 16.073], [1.503, 1.427, 14.583], [4.989, 2.28, 14.585], [2.506, 4.871, 14.584], [0.009, 7.456, 14.587], [-2.484, 10.045, 14.587], [8.475, 3.142, 14.586], [5.994, 5.729, 14.585], [3.499, 8.318, 14.577], [1.0, 10.902, 14.579], [-0.984, 4.011, 14.59], [-3.473, 6.593, 14.592], [6.985, 9.185, 14.58], [10.963, 0.561, 14.577], [-0.499, 2.028, 13.082], [2.989, 2.884, 13.081], [0.498, 5.467, 13.086], [-1.99, 8.057, 13.087], [-4.476, 10.65, 13.081], [6.473, 3.747, 13.082], [3.988, 6.329, 13.08], [1.491, 8.915, 13.08], [5.475, 0.296, 13.081], [9.958, 4.612, 13.088], [7.477, 7.197, 13.084], [4.983, 9.786, 13.077], [8.957, 1.163, 13.079], [0.0, 0.0, 10.012], [3.486, 0.862, 10.012], [0.996, 3.45, 10.012], [-1.494, 6.037, 10.012], [-3.984, 8.625, 10.012], [6.971, 1.725, 10.012], [4.482, 4.312, 10.012], [1.992, 6.9, 10.012], [-0.498, 9.487, 10.012], [10.457, 2.587, 10.012], [7.967, 5.175, 10.012], [5.477, 7.762, 10.012], [2.988, 10.35, 10.012], [1.494, 1.438, 8.504], [4.98, 2.3, 8.504], [2.49, 4.887, 8.504], [0.0, 7.475, 8.504], [-2.49, 10.062, 8.504], [8.465, 3.162, 8.504], [5.975, 5.75, 8.504], [3.486, 8.337, 8.504], [0.996, 10.925, 8.504], [-0.996, 4.025, 8.504], [-3.486, 6.612, 8.504], [6.971, 9.2, 8.504], [10.955, 0.575, 8.504], [-0.498, 2.012, 7.0], [2.988, 2.875, 7.0], [0.498, 5.462, 7.0], [-1.992, 8.05, 7.0], [-4.482, 10.637, 7.0], [6.473, 3.737, 7.0], [3.984, 6.325, 7.0], [1.494, 8.912, 7.0], [5.477, 0.288, 7.0], [9.959, 4.6, 7.0], [7.469, 7.187, 7.0], [4.98, 9.775, 7.0], [8.963, 1.15, 7.0]]}, "structure_after_dft": {"cell_A": [[12.947, 0.0, 0.0], [-6.473, 11.212, 0.0], [0.0, 0.0, 29.846]], "symbols": ["Mo", "S", "Se", "Mo", "S", "Se", "Mo", "S", "Se", "Mo", "S", "Se", "Mo", "S", "Se", "Mo", "S", "Se", "Mo", "S", "Se", "Mo", "S", "Se", "Mo", "S", "Se", "Mo", "S", "Se", "Mo", "S", "Se", "Mo", "S", "Se", "Mo", "S", "Se", "Mo", "S", "Se", "Mo", "S", "Se", "Mo", "S", "Se", "Se", "Se", "Se", "Se", "Se", "Se", "Se", "Se", "Se", "Se", "Se", "Se", "Se", "Ti", "Ti", "Ti", "Ti", "Ti", "Ti", "Ti", "Ti", "Ti", "Ti", "Ti", "Ti", "Ti", "Se", "Se", "Se", "Se", "Se", "Se", "Se", "Se", "Se", "Se", "Se", "Se", "Se", "Se", "Se", "Se", "Se", "Se", "Se", "Se", "Se", "Se", "Se", "Se", "Se", "Se", "Ti", "Ti", "Ti", "Ti", "Ti", "Ti", "Ti", "Ti", "Ti", "Ti", "Ti", "Ti", "Ti", "Se", "Se", "Se", "Se", "Se", "Se", "Se", "Se", "Se", "Se", "Se", "Se", "Se"], "positions_A": [[6.503, 3.025, 21.25], [6.503, 4.889, 22.776], [6.493, 4.894, 19.56], [4.878, 5.824, 21.262], [4.881, 7.687, 22.797], [4.87, 7.7, 19.59], [3.26, 8.634, 21.283], [3.264, 10.507, 22.803], [3.273, 10.502, 19.598], [1.649, 11.441, 21.271], [1.65, 13.314, 22.782], [1.66, 13.302, 19.568], [9.747, 3.027, 21.256], [9.742, 4.897, 22.772], [9.741, 4.89, 19.552], [8.119, 5.822, 21.25], [8.125, 7.686, 22.78], [8.106, 7.691, 19.565], [6.499, 8.623, 21.273], [6.512, 10.496, 22.795], [6.497, 10.487, 19.586], [4.89, 11.434, 21.279], [4.892, 13.313, 22.786], [4.895, 13.291, 19.574], [12.982, 3.027, 21.253], [12.971, 4.898, 22.774], [12.978, 4.898, 19.556], [11.356, 5.831, 21.245], [11.35, 7.696, 22.773], [11.356, 7.705, 19.555], [9.734, 8.628, 21.25], [9.742, 10.496, 22.775], [9.735, 10.496, 19.558], [8.123, 11.43, 21.258], [8.126, 13.304, 22.775], [8.121, 13.295, 19.559], [16.212, 3.025, 21.248], [16.204, 4.889, 22.778], [16.204, 4.902, 19.563], [14.589, 5.834, 21.257], [14.579, 7.697, 22.79], [14.593, 7.714, 19.58], [12.969, 8.639, 21.26], [12.967, 10.507, 22.783], [12.984, 10.511, 19.57], [11.355, 11.437, 21.25], [11.356, 13.305, 22.771], [11.359, 13.305, 19.554], [0.001, 0.015, 16.098], [3.487, 0.87, 16.11], [1.0, 3.452, 16.114], [-1.49, 6.036, 16.128], [-3.976, 8.638, 16.117], [6.962, 1.721, 16.108], [4.491, 4.31, 16.108], [2.004, 6.89, 16.104], [-0.498, 9.482, 16.111], [10.446, 2.591, 16.112], [7.969, 5.179, 16.121], [5.49, 7.768, 16.097], [2.984, 10.347, 16.09], [1.496, 1.445, 14.599], [4.981, 2.298, 14.596], [2.497, 4.888, 14.601], [0.0, 7.474, 14.612], [-2.492, 10.064, 14.605], [8.467, 3.16, 14.609], [5.984, 5.746, 14.604], [3.491, 8.334, 14.6], [0.992, 10.921, 14.601], [-0.993, 4.03, 14.614], [-3.482, 6.612, 14.619], [6.976, 9.203, 14.603], [10.956, 0.579, 14.602], [-0.5, 2.021, 13.102], [2.99, 2.877, 13.095], [0.496, 5.46, 13.106], [-1.988, 8.047, 13.109], [-4.475, 10.641, 13.099], [6.478, 3.742, 13.099], [3.99, 6.323, 13.098], [1.492, 8.907, 13.101], [5.478, 0.287, 13.097], [9.96, 4.606, 13.111], [7.48, 7.19, 13.106], [4.984, 9.779, 13.098], [8.96, 1.156, 13.1], [0.0, 0.0, 10.048], [3.486, 0.862, 10.048], [0.996, 3.45, 10.048], [-1.494, 6.037, 10.048], [-3.984, 8.625, 10.048], [6.971, 1.725, 10.048], [4.482, 4.312, 10.048], [1.992, 6.9, 10.048], [-0.498, 9.487, 10.048], [10.457, 2.587, 10.048], [7.967, 5.175, 10.048], [5.477, 7.762, 10.048], [2.988, 10.35, 10.048], [1.494, 1.438, 8.548], [4.98, 2.3, 8.548], [2.49, 4.887, 8.548], [0.0, 7.475, 8.548], [-2.49, 10.062, 8.548], [8.465, 3.162, 8.548], [5.975, 5.75, 8.548], [3.486, 8.337, 8.548], [0.996, 10.925, 8.548], [-0.996, 4.025, 8.548], [-3.486, 6.612, 8.548], [6.971, 9.2, 8.548], [10.955, 0.575, 8.548], [-0.498, 2.012, 7.04], [2.988, 2.875, 7.04], [0.498, 5.462, 7.04], [-1.992, 8.05, 7.04], [-4.482, 10.637, 7.04], [6.473, 3.737, 7.04], [3.984, 6.325, 7.04], [1.494, 8.912, 7.04], [5.477, 0.288, 7.04], [9.959, 4.6, 7.04], [7.469, 7.187, 7.04], [4.98, 9.775, 7.04], [8.963, 1.15, 7.04]]}}, {"contact_thickness": "2 layers", "contact_strains": [-0.0049, -0.0049], "area_A2": 172.38, "weight": 0.728, "values": {"electron_barrier_eV": 1.677, "hole_barrier_eV": 0.27, "work_function_of_slab_underside_eV": 5.502, "vacuum_level_change_on_adding_sheet_eV": 0.557, "rigid_work_of_separation_J_per_m2": 0.286, "spacing_between_outer_planes_A": 3.462}, "largest_force_eV_per_A": 0.009, "structure_from_learned_potential": {"cell_A": [[-1.618, -14.015, 0.0], [11.328, -8.409, 0.0], [0.0, 0.0, 29.924]], "symbols": ["Mo", "S", "Se", "Mo", "S", "Se", "Mo", "S", "Se", "Mo", "S", "Se", "Mo", "S", "Se", "Mo", "S", "Se", "Mo", "S", "Se", "Mo", "S", "Se", "Mo", "S", "Se", "Mo", "S", "Se", "Mo", "S", "Se", "Mo", "S", "Se", "Mo", "S", "Se", "Mo", "S", "Se", "Mo", "S", "Se", "Mo", "S", "Se", "Mo", "S", "Se", "Mo", "S", "Se", "Mo", "S", "Se", "Se", "Se", "Se", "Se", "Se", "Se", "Se", "Se", "Se", "Se", "Se", "Se", "Se", "Se", "Se", "Se", "Ti", "Ti", "Ti", "Ti", "Ti", "Ti", "Ti", "Ti", "Ti", "Ti", "Ti", "Ti", "Ti", "Ti", "Ti", "Ti", "Se", "Se", "Se", "Se", "Se", "Se", "Se", "Se", "Se", "Se", "Se", "Se", "Se", "Se", "Se", "Se", "Se", "Se", "Se", "Se", "Se", "Se", "Se", "Se", "Se", "Se", "Se", "Se", "Se", "Se", "Se", "Se", "Ti", "Ti", "Ti", "Ti", "Ti", "Ti", "Ti", "Ti", "Ti", "Ti", "Ti", "Ti", "Ti", "Ti", "Ti", "Ti", "Se", "Se", "Se", "Se", "Se", "Se", "Se", "Se", "Se", "Se", "Se", "Se", "Se", "Se", "Se", "Se"], "positions_A": [[4.046, -28.52, 21.394], [4.046, -26.651, 22.922], [4.048, -26.654, 19.706], [2.432, -25.714, 21.394], [2.426, -23.847, 22.924], [2.428, -23.844, 19.706], [0.809, -22.915, 21.394], [0.81, -21.046, 22.922], [0.811, -21.05, 19.708], [8.9, -31.325, 21.395], [8.9, -29.454, 22.923], [8.903, -29.452, 19.721], [7.282, -28.516, 21.396], [7.282, -26.648, 22.923], [7.29, -26.648, 19.709], [5.664, -25.718, 21.393], [5.661, -23.849, 22.923], [5.659, -23.847, 19.714], [4.043, -22.912, 21.396], [4.045, -21.042, 22.922], [4.053, -21.039, 19.715], [2.427, -20.108, 21.392], [2.426, -18.242, 22.922], [2.427, -18.24, 19.706], [0.809, -17.307, 21.393], [0.806, -15.437, 22.923], [0.807, -15.432, 19.715], [10.523, -28.519, 21.395], [10.52, -26.65, 22.923], [10.524, -26.651, 19.709], [8.904, -25.716, 21.394], [8.9, -23.848, 22.924], [8.901, -23.85, 19.706], [7.283, -22.918, 21.396], [7.285, -21.046, 22.922], [7.287, -21.051, 19.714], [5.668, -20.108, 21.396], [5.664, -18.241, 22.924], [5.67, -18.242, 19.706], [4.046, -17.312, 21.394], [4.046, -15.441, 22.923], [4.044, -15.445, 19.715], [2.428, -14.504, 21.398], [2.429, -12.633, 22.922], [2.437, -12.635, 19.715], [0.81, -11.701, 21.393], [0.808, -9.833, 22.923], [0.809, -9.834, 19.708], [10.516, -22.91, 21.394], [10.519, -21.043, 22.922], [10.524, -21.042, 19.706], [8.904, -20.11, 21.392], [8.898, -18.242, 22.922], [8.898, -18.238, 19.708], [7.282, -17.306, 21.394], [7.281, -15.437, 22.923], [7.284, -15.435, 19.709], [7.281, -16.813, 16.179], [4.45, -14.698, 16.171], [1.607, -12.606, 16.17], [-1.212, -10.503, 16.178], [7.682, -13.308, 16.18], [4.854, -11.204, 16.18], [2.023, -9.098, 16.179], [-0.812, -6.998, 16.158], [8.095, -9.8, 16.17], [5.254, -7.704, 16.169], [2.423, -5.592, 16.179], [-0.411, -3.493, 16.18], [8.489, -6.292, 16.171], [5.659, -4.196, 16.18], [2.835, -2.099, 16.17], [-0.003, 0.012, 16.179], [8.51, -15.2, 14.64], [5.684, -13.096, 14.638], [2.851, -10.996, 14.648], [0.019, -8.896, 14.642], [8.921, -11.699, 14.644], [6.087, -9.595, 14.643], [3.252, -7.494, 14.642], [0.425, -5.388, 14.641], [9.324, -8.192, 14.643], [6.49, -6.092, 14.641], [3.66, -3.99, 14.638], [0.826, -1.886, 14.647], [8.11, -18.702, 14.643], [5.277, -16.604, 14.648], [2.446, -14.5, 14.642], [-0.389, -12.398, 14.636], [6.47, -14.944, 13.114], [3.638, -12.838, 13.115], [0.81, -10.737, 13.114], [9.303, -17.046, 13.114], [6.877, -11.438, 13.114], [4.043, -9.338, 13.116], [1.213, -7.233, 13.113], [9.707, -13.539, 13.114], [7.28, -7.935, 13.114], [4.448, -5.833, 13.112], [1.615, -3.728, 13.114], [10.114, -10.037, 13.116], [6.066, -18.444, 13.116], [3.237, -16.344, 13.115], [0.401, -14.244, 13.114], [8.897, -20.547, 13.112], [7.282, -16.818, 10.062], [4.45, -14.716, 10.062], [1.618, -12.614, 10.062], [-1.214, -10.511, 10.062], [7.687, -13.314, 10.062], [4.855, -11.212, 10.062], [2.023, -9.11, 10.062], [-0.809, -7.008, 10.062], [8.092, -9.811, 10.062], [5.26, -7.708, 10.062], [2.428, -5.606, 10.062], [-0.405, -3.504, 10.062], [8.496, -6.307, 10.062], [5.664, -4.204, 10.062], [2.832, -2.102, 10.062], [0.0, 0.0, 10.062], [8.496, -15.183, 8.529], [5.664, -13.081, 8.529], [2.832, -10.978, 8.529], [0.0, -8.876, 8.529], [8.901, -11.679, 8.529], [6.069, -9.577, 8.529], [3.237, -7.475, 8.529], [0.405, -5.372, 8.529], [9.305, -8.176, 8.529], [6.473, -6.073, 8.529], [3.641, -3.971, 8.529], [0.809, -1.869, 8.529], [8.092, -18.687, 8.529], [5.26, -16.585, 8.529], [2.428, -14.482, 8.529], [-0.405, -12.38, 8.529], [6.473, -14.95, 7.0], [3.641, -12.847, 7.0], [0.809, -10.745, 7.0], [9.305, -17.052, 7.0], [6.878, -11.446, 7.0], [4.046, -9.343, 7.0], [1.214, -7.241, 7.0], [9.71, -13.548, 7.0], [7.282, -7.942, 7.0], [4.45, -5.84, 7.0], [1.618, -3.737, 7.0], [10.115, -10.044, 7.0], [6.069, -18.453, 7.0], [3.237, -16.351, 7.0], [0.405, -14.249, 7.0], [8.901, -20.556, 7.0]]}, "structure_after_dft": {"cell_A": [[-1.618, -14.015, 0.0], [11.328, -8.409, 0.0], [0.0, 0.0, 29.924]], "symbols": ["Mo", "S", "Se", "Mo", "S", "Se", "Mo", "S", "Se", "Mo", "S", "Se", "Mo", "S", "Se", "Mo", "S", "Se", "Mo", "S", "Se", "Mo", "S", "Se", "Mo", "S", "Se", "Mo", "S", "Se", "Mo", "S", "Se", "Mo", "S", "Se", "Mo", "S", "Se", "Mo", "S", "Se", "Mo", "S", "Se", "Mo", "S", "Se", "Mo", "S", "Se", "Mo", "S", "Se", "Mo", "S", "Se", "Se", "Se", "Se", "Se", "Se", "Se", "Se", "Se", "Se", "Se", "Se", "Se", "Se", "Se", "Se", "Se", "Ti", "Ti", "Ti", "Ti", "Ti", "Ti", "Ti", "Ti", "Ti", "Ti", "Ti", "Ti", "Ti", "Ti", "Ti", "Ti", "Se", "Se", "Se", "Se", "Se", "Se", "Se", "Se", "Se", "Se", "Se", "Se", "Se", "Se", "Se", "Se", "Se", "Se", "Se", "Se", "Se", "Se", "Se", "Se", "Se", "Se", "Se", "Se", "Se", "Se", "Se", "Se", "Ti", "Ti", "Ti", "Ti", "Ti", "Ti", "Ti", "Ti", "Ti", "Ti", "Ti", "Ti", "Ti", "Ti", "Ti", "Ti", "Se", "Se", "Se", "Se", "Se", "Se", "Se", "Se", "Se", "Se", "Se", "Se", "Se", "Se", "Se", "Se"], "positions_A": [[4.044, -28.52, 21.355], [4.048, -26.651, 22.878], [4.048, -26.653, 19.66], [2.434, -25.713, 21.355], [2.427, -23.845, 22.879], [2.427, -23.842, 19.66], [0.808, -22.915, 21.354], [0.811, -21.046, 22.878], [0.809, -21.049, 19.662], [8.9, -31.324, 21.358], [8.902, -29.453, 22.881], [8.902, -29.453, 19.678], [7.283, -28.516, 21.358], [7.285, -26.647, 22.878], [7.289, -26.648, 19.662], [5.665, -25.718, 21.354], [5.661, -23.849, 22.88], [5.656, -23.846, 19.671], [4.043, -22.908, 21.358], [4.047, -21.039, 22.88], [4.052, -21.036, 19.671], [2.427, -20.108, 21.354], [2.427, -18.241, 22.878], [2.425, -18.24, 19.66], [0.81, -17.304, 21.355], [0.806, -15.435, 22.88], [0.806, -15.429, 19.671], [10.523, -28.519, 21.358], [10.523, -26.65, 22.879], [10.525, -26.652, 19.662], [8.905, -25.716, 21.354], [8.901, -23.849, 22.879], [8.899, -23.85, 19.66], [7.282, -22.918, 21.358], [7.288, -21.046, 22.88], [7.287, -21.052, 19.67], [5.671, -20.108, 21.358], [5.668, -18.24, 22.879], [5.67, -18.242, 19.66], [4.047, -17.312, 21.355], [4.046, -15.443, 22.88], [4.041, -15.446, 19.67], [2.429, -14.504, 21.36], [2.433, -12.633, 22.88], [2.439, -12.636, 19.67], [0.813, -11.702, 21.355], [0.809, -9.834, 22.878], [0.806, -9.835, 19.662], [10.515, -22.909, 21.355], [10.521, -21.042, 22.878], [10.523, -21.041, 19.66], [8.903, -20.108, 21.354], [8.899, -18.241, 22.878], [8.897, -18.237, 19.662], [7.283, -17.303, 21.354], [7.282, -15.435, 22.879], [7.283, -15.432, 19.662], [7.286, -16.825, 16.211], [4.459, -14.706, 16.199], [1.609, -12.613, 16.199], [-1.207, -10.516, 16.205], [7.684, -13.316, 16.205], [4.859, -11.215, 16.208], [2.03, -9.107, 16.211], [-0.806, -7.008, 16.188], [8.103, -9.811, 16.198], [5.257, -7.716, 16.198], [2.431, -5.601, 16.205], [-0.407, -3.502, 16.211], [8.495, -6.299, 16.198], [5.664, -4.205, 16.209], [2.84, -2.113, 16.198], [0.004, 0.002, 16.208], [8.494, -15.183, 14.676], [5.666, -13.079, 14.662], [2.835, -10.977, 14.681], [0.003, -8.88, 14.676], [8.905, -11.683, 14.671], [6.072, -9.579, 14.676], [3.236, -7.475, 14.671], [0.41, -5.37, 14.676], [9.308, -8.174, 14.675], [6.474, -6.074, 14.676], [3.645, -3.972, 14.662], [0.809, -1.868, 14.681], [8.096, -18.685, 14.671], [5.263, -16.587, 14.681], [2.43, -14.483, 14.681], [-0.404, -12.382, 14.662], [6.477, -14.954, 13.145], [3.64, -12.846, 13.147], [0.815, -10.743, 13.145], [9.308, -17.053, 13.146], [6.882, -11.444, 13.143], [4.047, -9.346, 13.147], [1.217, -7.241, 13.146], [9.712, -13.548, 13.146], [7.285, -7.942, 13.148], [4.454, -5.842, 13.143], [1.618, -3.736, 13.145], [10.12, -10.044, 13.147], [6.069, -18.451, 13.147], [3.243, -16.349, 13.147], [0.407, -14.253, 13.147], [8.901, -20.556, 13.143], [7.282, -16.818, 10.081], [4.45, -14.716, 10.081], [1.618, -12.614, 10.081], [-1.214, -10.511, 10.081], [7.687, -13.314, 10.081], [4.855, -11.212, 10.081], [2.023, -9.11, 10.081], [-0.809, -7.008, 10.081], [8.092, -9.811, 10.081], [5.26, -7.708, 10.081], [2.428, -5.606, 10.081], [-0.405, -3.504, 10.081], [8.496, -6.307, 10.081], [5.664, -4.204, 10.081], [2.832, -2.102, 10.081], [0.0, 0.0, 10.081], [8.496, -15.183, 8.556], [5.664, -13.081, 8.556], [2.832, -10.978, 8.556], [0.0, -8.876, 8.556], [8.901, -11.679, 8.556], [6.069, -9.577, 8.556], [3.237, -7.475, 8.556], [0.405, -5.372, 8.556], [9.305, -8.176, 8.556], [6.473, -6.073, 8.556], [3.641, -3.971, 8.556], [0.809, -1.869, 8.556], [8.092, -18.687, 8.556], [5.26, -16.585, 8.556], [2.428, -14.482, 8.556], [-0.405, -12.38, 8.556], [6.473, -14.95, 7.023], [3.641, -12.847, 7.023], [0.809, -10.745, 7.023], [9.305, -17.052, 7.023], [6.878, -11.446, 7.023], [4.046, -9.343, 7.023], [1.214, -7.241, 7.023], [9.71, -13.548, 7.023], [7.282, -7.942, 7.023], [4.45, -5.84, 7.023], [1.618, -3.737, 7.023], [10.115, -10.044, 7.023], [6.069, -18.453, 7.023], [3.237, -16.351, 7.023], [0.405, -14.249, 7.023], [8.901, -20.556, 7.023]]}}], "notes_on_the_results": {"notes": ["the sheet is polar, so its ionisation energy and affinity are those of the side that faces the contact; on the free sheet's far side the vacuum level differs from that side's by +0.74 eV, in r²SCAN"]}, "run_times": ["starting structure from the learned potential PET-MAD, 2 runs (126 to 153 atoms): 32 to 43 s each on 16 vCPUs (AMD EPYC).", "r²SCAN+rVV10 relaxation in our DFT code, 2 runs (126 to 153 atoms): 896 to 1,563 s each on 60 vCPUs (AMD EPYC).", "r²SCAN+rVV10 single point in our DFT code, 2 runs (126 to 153 atoms): 263 to 286 s each on 60 vCPUs (AMD EPYC, Intel Xeon).", "r²SCAN+rVV10 single points on the whole and its two parts in our DFT code, 2 runs (126 to 153 atoms): 303 to 332 s each on 60 vCPUs (AMD EPYC)."]}